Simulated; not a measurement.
{"formula": "CuAg4Au4", "space_group": "I4/mmm", "property": "optical response and colour of a metal", "method": {"name": "r²SCAN", "program": "dft", "known_error": "In our tests on 21 metals, its reflectance near 633 nm missed the measured one by 4 percentage points in the median, but by 19 to 28 in copper, TiN and AuAl₂, and in an earlier test by 38 in VN."}, "notes": ["The spectrum is that of independent particles, without local fields or spin–orbit coupling. The free electrons' damping isn't calculated, but taken as 0.1 eV. The transitions between bands are smeared by 0.1 eV, and their lifetimes, which would smooth peaks and dips, are left out.", "A reflectance is a flat surface's at normal incidence, and the colour is that of its mirror reflection in daylight. They and ε are means over polarisations. The film is free-standing and has that mean ε, and the sunlight is AM1.5G. The sphere is far smaller than the wavelength, and a value for a range is a mean over photon energy. The dip is the lowest clear local minimum from 390 to 750 nm, and its place is only rough.", "r²SCAN puts the filled d bands of Ag and Au too high, so any transitions from them begin too low, in a true metal by some tenths of an eV.", "The lowest plasmon is taken as the first energy at which ε₁ rises through zero with an ε₂ under 2, or under 5 if that zero is sharp."], "values": {"unscreened_plasma_energy_of_free_electrons_eV": 8.0, "polarisation_of_plasmon_and_onset": "none, as they are those of the mean ε", "lowest_plasmon_eV": null, "interband_onset_eV": null, "reflectance_percent": {"450 nm": 46, "550 nm": 76, "633 nm": 91, "650 nm": 92}, "permittivity_at_633_nm": {"ε1": -14, "ε2": 2.6}, "dip_in_reflectance": {"wavelength_nm": 390, "reflectance_percent": 38}, "interband_ε2": {"0.5 eV": 91, "0.75 eV": 25, "1 eV": 10, "1.25 eV": 5.0, "1.5 eV": 2.9, "2 eV": 1.8, "3 eV": 5.5, "5 eV": 4.3}, "plasmonic_quality_−ε1/ε2_at_633_nm": 5.3, "colour_CIELAB": {"L*": 90, "a*": 2, "b*": 26, "C*": 26}, "sunlight_absorbed_by_an_opaque_piece_percent": 17, "daylight_through_a_10_nm_film_percent": 57, "width_of_hyperbolic_range_eV": 0.0, "absorption_of_a_small_sphere_in_water_um2_per_um3": {"400 to 700 nm": 37, "700 to 1350 nm": 0.83}, "mean_interband_ε2_from_800_to_2500_nm": 20}, "structure": {"cell": {"a": 8.571, "c": 4.112}, "sites": [["Cu", "2a", 0, 0, 0], ["Ag", "8h", 0.3371, 0.3371, 0], ["Au", "8i", 0.3265, 0, 0]], "relaxed_in": "r²SCAN", "starting_structure": "a calculated one from the Alexandria database"}, "ground_state": {"method": "r²SCAN", "program": "dft", "energy_above_hull_meV_per_atom": 39, "magnetic_order": "none"}, "notes_on_the_results": {"notes": ["The mean ε₁ first rises through zero at 6.15 eV, but with an ε₂ of 3.3 that is too damped to count as a plasmon. With such a loss a zero counts only if its width is under a fifth of its energy, and this one's width is 5.97 eV. The mean ε has no plasmon up to 23 eV.", "Up to 8 eV, the mean ε₂ of the transitions between bands has a local peak of 7.1 at 3.5 eV. It is already over 1 at 0.3 eV, the lowest energy that is looked at, so no onset is given.", "Between 0.5 and 5 eV, a small sphere of it in water absorbs with its most prominent peak at 2.58 eV, where its cross-section for each volume is 62 μm² per μm³ and ε is −3.9 + 4.2i. By 5 eV that cross-section has risen further, to 91. The sphere's plasmon needs ε₁ near −3.5 and a small ε₂."]}, "run_times": {"this_property": ["r²SCAN single point with independent-particle optics (9 atoms, 375 k-points, 133 bands, k·p interpolation between the k-points): 2.4 min on 4 vCPUs (Intel Xeon)."]}}